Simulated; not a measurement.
{"formula": "Ca2PdPt3Sn4", "space_group": "P-4m2", "property": "plasma frequency and Fermi velocity", "method": {"name": "r²SCAN", "program": "The DFT code and BoltzTraP2 26.3.1", "known_error": "In our tests on 28 metals, its plasma frequencies missed the measured ones by 13% in the median and were mostly too high, most of all in the magnets Fe and FeSn, at 1.7 and 2.6 times the measured."}, "notes": ["BoltzTraP2 interpolated the bands from 228 irreducible k-points. The sums over the Fermi surface are at 300 K, without spin–orbit coupling. The plasma frequency is Drude's, unscreened. All electrons are taken to have one mean free path λ, which isn't calculated. Correlations that make electrons heavier are left out."], "structure": {"cell": {"a": 4.567, "c": 10.709}, "sites": [["Ca", "2g", 0, 0.5, 0.2421], ["Pd", "1a", 0, 0, 0], ["Pt", "1b", 0.5, 0.5, 0], ["Pt", "2g", 0, 0.5, 0.6307], ["Sn", "1c", 0.5, 0.5, 0.5], ["Sn", "1d", 0, 0, 0.5], ["Sn", "2g", 0, 0.5, 0.8743]], "relaxed_in": "r²SCAN", "starting_structure": "a calculated one from the Alexandria database"}, "values": {"plasma_frequency_eV": 4.78, "rms_fermi_velocity_1e5_m_per_s": 6.87, "resistivity_times_mean_free_path_1e-16_ohm_m2": 15.2, "lowest_plasma_frequency_eV": 3.21, "highest_plasma_frequency_eV": 5.39, "resistivity_times_mean_free_path_along_best_axis_1e-16_ohm_m2": 11.5, "resistivity_times_mean_free_path_along_worst_axis_1e-16_ohm_m2": 42.2}, "ground_state": {"method": "r²SCAN", "program": "dft", "energy_above_hull_meV_per_atom": 36, "magnetic_order": "none"}, "notes_on_the_results": {"notes": ["The plasma frequency is 5.39 eV in the ab plane and 3.21 along c, with a root mean square of 4.78. On their own k-mesh, these sums have 0.41 states per eV and atom at the Fermi level.", "The resistivity times λ is 11.5 × 10⁻¹⁶ Ω m² in the ab plane and 42.2 along c, with a harmonic mean of 15.2."]}, "run_times": {"this_property": ["r²SCAN single point with band energies (10 atoms, 196 k-points, bands at 40 k-points): 36 s on 4 vCPUs (Intel Xeon).", "r²SCAN single point with band energies, 4 runs (10 atoms, 196 k-points): from 14 s (bands at 105 k-points) to 2.0 min (bands at 320 k-points) on 16 vCPUs, summing to 3.0 min.", "BoltzTraP2, band interpolation and Boltzmann transport, 3 runs (10 atoms, 7 bands): from 5 s (40 irreducible k-points) to 6 s (228 irreducible k-points) on 4 vCPUs (AMD EPYC), summing to 17 s.", "Together these used 52 vCPU-minutes."]}}